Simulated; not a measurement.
{"pair": "Si–Mo", "atomic_numbers": [14, 42], "series": ["Short-range repulsion between Si and another atom", "Short-range repulsion between Mo and another atom"], "about": "The energy of two neutral atoms as they're pushed together, over that of the separate atoms in the same method. It sets how an ion scatters and slows in plasma etching, sputtering and implantation. Each value is that of the lowest electronic state found with the nuclei at rest. A real collision can be too fast to stay in that state, and can eject electrons, and in a solid the neighbours change the last few eV.", "method": "All-electron calculations in PySCF, spin-unrestricted, with scalar relativity (spin-free X2C), Gaussian nuclei, density fitting and no spin–orbit coupling. The basis is Dyall's uncontracted all-electron triple-zeta one, to which we added even-tempered diffuse functions, and d and f functions in its gaps. It has no counterpoise correction. Of the functionals, r²SCAN is the main one, and only ωB97M-V has a term for dispersion.", "search": "At each distance r²SCAN searched the spins and the numbers of filled σ, π, δ and φ orbitals, in the like double-zeta basis, with real orbitals and the symmetry C2v. It moved one electron at a time, tried the neighbouring distances' configurations and orbitals, and tried opposite spins on the two atoms. The other methods ranked up to twelve of its configurations within 2 eV of its lowest, in that basis. Its own lowest few and each of theirs were then run in the triple-zeta basis, where each method gives its lowest. They all start from r²SCAN's orbitals, so they can miss a state that it puts higher or lacks, as where Hartree–Fock would part the two spins further, or slide into another of the same symmetry. No solution's stability was tested, so one may be a saddle point, and too high. For each free atom, up to eight within 2 eV were run in every method. A d-block atom was also run from every high-spin filling of its s and d orbitals, and of their hybrids. Under about 100 eV, Hartree–Fock then made a like search of its own for the pair, and gives the lower of its two results. MP2 and CCSD(T) weren't run on that search's states.", "correlated_methods": "CCSD(T) is unrestricted MP2 in the triple-zeta basis, plus the difference between CCSD(T) and MP2 in the double-zeta one, without its highest empty orbitals. For the pair it's the lowest over the configurations that are lowest in r²SCAN, ωB97M-V or MP2. A run with an amplitude over 0.6 has broken down, and isn't counted, for the pair or for an atom. CCSD(T) also needs the same Hartree–Fock determinant in both bases. So under 100 eV it isn't given where a jump in the difference between their MP2 correlation energies suggests otherwise, as at about 0.2% of points. MP2 and CCSD(T) correlate the outer 36 of the 56 electrons, and are given only at distances where a gap still lies between those and the rest. In MP2 tests of four heavy pairs that freeze shallow shells, that raised the repulsion by up to 4% at 20 to 110 eV, and by up to 16% at a few eV.", "formulas": "ZBL, Kr–C and Molière aren't calculations of this pair. They're the general screened Coulomb formulas that simulators of sputtering and implantation use, with the last two on Firsov's screening length, as in SDTrimSP's manual (Mutzke et al., report IPP 2019-02).", "numerical_checks": "A sample of 89 pairs was searched again, about twice as widely. Atoms with open d shells are the hardest to search, and there is one such atom in 39 of those pairs, and two in 14. Of the sample's 1845 distances, the second search was over 0.05 eV lower at 5 (at worst by 0.08 eV, for Mg–La at 2.2 Å, or 4% of its energy of 2.11 eV), and the first at 4 (at worst by 0.12 eV, for Br–Zr at 2 Å, or 7.1% of its energy of -1.67 eV). At 24 test geometries of 12 pairs, a much finer grid, exact integrals on the same density, and dropping fewer nearly dependent functions each moved r²SCAN's repulsion by at most 0.004 eV, and at most 0.7%.", "lab_check": "This sort of pair hasn't been checked against measurements, which we have only for pairs of noble gases. Pairs of noble gases missed our check against 26 curves of 14 pairs, which were fitted to the scattering of fast beams between 1954 and 1974, and mostly come from one review (Leonas, Sov. Phys. Usp. 15, 266 (1973)). At the middles of those curves, from 0.4 to 78 eV, r²SCAN's closest approach is off by a mean 5.4% (the mark was 5%, the signed mean is +3.7% and the worst 13%), CCSD(T)'s by 5.4% and the ZBL formula's by 9.7%. In its changes between pairs, of a mean 0.61 Å, r²SCAN is off by 21% (the mark was a third), with the right sign in 219 of the 222 over 0.1 Å.", "doubts": ["Some of these results are doubtful; see the notes after them."], "free_atoms_in_r²SCAN": {"Si": {"spin": 2, "highest_filled_level_eV": -4.9}, "Mo": {"spin": 6, "highest_filled_level_eV": -4.82}}, "energies_eV": [{"distance_Å": 0.2, "r²SCAN": 10745.6, "LDA": 10725.8, "PBE0": 10742.0, "ωB97M-V": 10746.1, "Hartree–Fock": 10759.2, "ZBL": 10608.6, "Kr–C": 10497.4, "Molière": 10191.0}, {"distance_Å": 0.25, "r²SCAN": 6584.1, "LDA": 6568.5, "PBE0": 6581.2, "ωB97M-V": 6584.4, "Hartree–Fock": 6593.6, "MP2": 6585.9, "CCSD(T)": 6587.0, "ZBL": 6554.0, "Kr–C": 6545.4, "Molière": 6489.5}, {"distance_Å": 0.3, "r²SCAN": 4300.5, "LDA": 4287.0, "PBE0": 4298.3, "ωB97M-V": 4300.8, "Hartree–Fock": 4309.0, "MP2": 4301.5, "CCSD(T)": 4302.6, "ZBL": 4284.8, "Kr–C": 4318.6, "Molière": 4412.8}, {"distance_Å": 0.35, "r²SCAN": 2974.6, "LDA": 2962.2, "PBE0": 2972.7, "ωB97M-V": 2974.7, "Hartree–Fock": 2983.3, "MP2": 2975.4, "CCSD(T)": 2976.5, "ZBL": 2921.4, "Kr–C": 2965.7, "Molière": 3141.4}, {"distance_Å": 0.4, "r²SCAN": 2144.5, "LDA": 2133.1, "PBE0": 2142.9, "ωB97M-V": 2144.5, "Hartree–Fock": 2154.5, "MP2": 2145.1, "CCSD(T)": 2146.5, "ZBL": 2058.2, "Kr–C": 2099.3, "Molière": 2310.5}, {"distance_Å": 0.45, "r²SCAN": 1552.5, "LDA": 1543.4, "PBE0": 1551.3, "ωB97M-V": 1552.5, "Hartree–Fock": 1561.1, "MP2": 1551.8, "CCSD(T)": 1553.2, "ZBL": 1488.9, "Kr–C": 1522.5, "Molière": 1740.3}, {"distance_Å": 0.5, "r²SCAN": 1129.1, "LDA": 1121.7, "PBE0": 1128.2, "ωB97M-V": 1129.0, "Hartree–Fock": 1135.8, "MP2": 1127.7, "CCSD(T)": 1129.0, "ZBL": 1100.8, "Kr–C": 1126.5, "Molière": 1334.2}, {"distance_Å": 0.6, "r²SCAN": 638.2, "LDA": 632.5, "PBE0": 637.7, "ωB97M-V": 638.0, "Hartree–Fock": 644.1, "MP2": 636.7, "CCSD(T)": 637.8, "ZBL": 633.4, "Kr–C": 647.3, "Molière": 814.2}, {"distance_Å": 0.7, "r²SCAN": 392.0, "LDA": 387.2, "PBE0": 391.7, "ωB97M-V": 391.8, "Hartree–Fock": 398.2, "MP2": 390.9, "CCSD(T)": 391.8, "ZBL": 383.9, "Kr–C": 391.4, "Molière": 514.0}, {"distance_Å": 0.8, "r²SCAN": 252.0, "LDA": 247.5, "PBE0": 251.6, "ωB97M-V": 251.6, "Hartree–Fock": 258.2, "MP2": 251.1, "CCSD(T)": 252.0, "ZBL": 241.8, "Kr–C": 246.0, "Molière": 332.1}, {"distance_Å": 0.9, "r²SCAN": 163.4, "LDA": 159.2, "PBE0": 162.9, "ωB97M-V": 162.7, "Hartree–Fock": 169.4, "MP2": 162.5, "CCSD(T)": 163.4, "ZBL": 156.9, "Kr–C": 159.2, "Molière": 218.2}, {"distance_Å": 1.0, "r²SCAN": 105.0, "LDA": 101.1, "PBE0": 104.5, "ωB97M-V": 104.2, "Hartree–Fock": 110.6, "MP2": 103.9, "CCSD(T)": 104.8, "ZBL": 104.3, "Kr–C": 105.5, "Molière": 145.2}, {"distance_Å": 1.1, "r²SCAN": 66.87, "LDA": 63.86, "PBE0": 66.68, "ωB97M-V": 66.42, "Hartree–Fock": 71.78, "MP2": 66.16, "CCSD(T)": 66.99, "ZBL": 70.78, "Kr–C": 71.13, "Molière": 97.63}, {"distance_Å": 1.2, "r²SCAN": 42.42, "LDA": 39.81, "PBE0": 42.33, "ωB97M-V": 42.04, "Hartree–Fock": 46.86, "MP2": 41.81, "CCSD(T)": 42.55, "ZBL": 48.89, "Kr–C": 48.64, "Molière": 66.19}, {"distance_Å": 1.3, "r²SCAN": 26.67, "LDA": 24.2, "PBE0": 26.69, "ωB97M-V": 26.14, "Hartree–Fock": 30.34, "MP2": 25.99, "CCSD(T)": 26.79, "ZBL": 34.31, "Kr–C": 33.62, "Molière": 45.19}, {"distance_Å": 1.4, "r²SCAN": 16.23, "LDA": 14.21, "PBE0": 16.29, "ωB97M-V": 15.86, "Hartree–Fock": 19.83, "MP2": 15.66, "CCSD(T)": 16.4, "ZBL": 24.44, "Kr–C": 23.45, "Molière": 31.03}, {"distance_Å": 1.5, "r²SCAN": 9.463, "LDA": 7.732, "PBE0": 9.555, "ωB97M-V": 9.163, "Hartree–Fock": 13.06, "MP2": 9.027, "CCSD(T)": 9.637, "ZBL": 17.64, "Kr–C": 16.47, "Molière": 21.42}, {"distance_Å": 1.6, "r²SCAN": 5.027, "LDA": 3.391, "PBE0": 5.137, "ωB97M-V": 4.778, "Hartree–Fock": 8.606, "MP2": 4.671, "CCSD(T)": 5.204, "ZBL": 12.89, "Kr–C": 11.64, "Molière": 14.86}, {"distance_Å": 1.8, "r²SCAN": 0.221, "LDA": -1.331, "PBE0": 0.358, "ωB97M-V": 0.153, "Hartree–Fock": 3.578, "MP2": 0.28, "CCSD(T)": 0.384, "ZBL": 7.119, "Kr–C": 5.892, "Molière": 7.224}, {"distance_Å": 2.0, "r²SCAN": -1.625, "LDA": -3.014, "PBE0": -1.458, "ωB97M-V": -1.479, "Hartree–Fock": 1.209, "MP2": -1.535, "CCSD(T)": -1.395, "ZBL": 4.087, "Kr–C": 3.026, "Molière": 3.557}, {"distance_Å": 2.2, "r²SCAN": -2.083, "LDA": -3.267, "PBE0": -1.903, "ωB97M-V": -1.785, "Hartree–Fock": 0.119, "MP2": -1.495, "CCSD(T)": -1.887, "ZBL": 2.422, "Kr–C": 1.572, "Molière": 1.769}], "closest_approach": {"about": "The turning point of a head-on collision with that energy in the centre-of-mass frame, by interpolating each method's energies.", "values": [{"energy_eV": 1, "distance_Å": {"r²SCAN": 1.751, "LDA": 1.678, "PBE0": 1.758, "ωB97M-V": 1.744, "Hartree–Fock": 2.025, "MP2": 1.752, "CCSD(T)": 1.76, "ZBL": 2.562, "Kr–C": 2.34, "Molière": 2.365}, "formulas'_errors_in_%_of_r²SCAN's_distance": {"ZBL": 46.3, "Kr–C": 33.6, "Molière": 35.1}, "of_the_methods_but_Hartree–Fock": {"spread_in_%_of_r²SCAN's_distance": 4.6, "against_ZBL": "all stop the atoms closer together"}}, {"energy_eV": 3, "distance_Å": {"r²SCAN": 1.664, "LDA": 1.612, "PBE0": 1.668, "ωB97M-V": 1.656, "Hartree–Fock": 1.837, "MP2": 1.656, "CCSD(T)": 1.67, "ZBL": 2.117, "Kr–C": 2.003, "Molière": 2.048}, "formulas'_errors_in_%_of_r²SCAN's_distance": {"ZBL": 27.2, "Kr–C": 20.4, "Molière": 23.1}, "of_the_methods_but_Hartree–Fock": {"spread_in_%_of_r²SCAN's_distance": 3.5, "against_ZBL": "all stop the atoms closer together"}}, {"energy_eV": 10, "distance_Å": {"r²SCAN": 1.49, "LDA": 1.46, "PBE0": 1.492, "ωB97M-V": 1.485, "Hartree–Fock": 1.564, "MP2": 1.482, "CCSD(T)": 1.493, "ZBL": 1.684, "Kr–C": 1.644, "Molière": 1.709}, "formulas'_errors_in_%_of_r²SCAN's_distance": {"ZBL": 13.0, "Kr–C": 10.3, "Molière": 14.7}, "of_the_methods_but_Hartree–Fock": {"spread_in_%_of_r²SCAN's_distance": 2.2, "against_ZBL": "all stop the atoms closer together"}}, {"energy_eV": 30, "distance_Å": {"r²SCAN": 1.275, "LDA": 1.258, "PBE0": 1.275, "ωB97M-V": 1.271, "Hartree–Fock": 1.303, "MP2": 1.27, "CCSD(T)": 1.276, "ZBL": 1.339, "Kr–C": 1.331, "Molière": 1.409}, "formulas'_errors_in_%_of_r²SCAN's_distance": {"ZBL": 5.0, "Kr–C": 4.4, "Molière": 10.5}, "of_the_methods_but_Hartree–Fock": {"spread_in_%_of_r²SCAN's_distance": 1.4, "against_ZBL": "all stop the atoms closer together"}}, {"energy_eV": 100, "distance_Å": {"r²SCAN": 1.011, "LDA": 1.002, "PBE0": 1.01, "ωB97M-V": 1.009, "Hartree–Fock": 1.023, "MP2": 1.009, "CCSD(T)": 1.011, "ZBL": 1.011, "Kr–C": 1.013, "Molière": 1.094}, "formulas'_errors_in_%_of_r²SCAN's_distance": {"ZBL": 0.0, "Kr–C": 0.2, "Molière": 8.2}, "of_the_methods_but_Hartree–Fock": {"spread_in_%_of_r²SCAN's_distance": 0.8, "against_ZBL": "they disagree on the sign"}}, {"energy_eV": 300, "distance_Å": {"r²SCAN": 0.76, "LDA": 0.756, "PBE0": 0.76, "ωB97M-V": 0.76, "Hartree–Fock": 0.765, "MP2": 0.759, "CCSD(T)": 0.76, "ZBL": 0.752, "Kr–C": 0.756, "Molière": 0.824}, "formulas'_errors_in_%_of_r²SCAN's_distance": {"ZBL": -1.0, "Kr–C": -0.5, "Molière": 8.4}, "of_the_methods_but_Hartree–Fock": {"spread_in_%_of_r²SCAN's_distance": 0.5, "against_ZBL": "all stop the atoms farther apart"}}, {"energy_eV": 1000, "distance_Å": {"r²SCAN": 0.52, "LDA": 0.519, "PBE0": 0.52, "ωB97M-V": 0.52, "Hartree–Fock": 0.521, "MP2": 0.52, "CCSD(T)": 0.52, "ZBL": 0.517, "Kr–C": 0.521, "Molière": 0.557}, "formulas'_errors_in_%_of_r²SCAN's_distance": {"ZBL": -0.7, "Kr–C": 0.1, "Molière": 7.2}, "of_the_methods_but_Hartree–Fock": {"spread_in_%_of_r²SCAN's_distance": 0.2, "against_ZBL": "all stop the atoms farther apart"}}, {"energy_eV": 3000, "distance_Å": {"r²SCAN": 0.3488, "LDA": 0.3482, "PBE0": 0.3487, "ωB97M-V": 0.3488, "Hartree–Fock": 0.3492, "MP2": 0.3488, "CCSD(T)": 0.3489, "ZBL": 0.3464, "Kr–C": 0.3484, "Molière": 0.3572}, "formulas'_errors_in_%_of_r²SCAN's_distance": {"ZBL": -0.7, "Kr–C": -0.1, "Molière": 2.4}, "of_the_methods_but_Hartree–Fock": {"spread_in_%_of_r²SCAN's_distance": 0.2, "against_ZBL": "all stop the atoms farther apart"}}]}, "momentum_transfer_cross_section": {"about": "The classical scattering integral of 1 − cos θ over the impact area, at that energy in the centre-of-mass frame, by our own quadrature. A calculated curve counts only where it's positive, so the pair's attraction is left out. The nuclear stopping is the energy that the moving atom loses to one at rest, integrated over the impact area, and so is that area times half its loss in a head-on collision. It's for the elements' mean masses, and leaves out electronic stopping.", "values": [{"energy_eV": 100, "area_Å²": {"r²SCAN": 3.76, "LDA": 3.7, "PBE0": 3.75, "ωB97M-V": 3.75, "Hartree–Fock": 3.85, "MP2": 3.74, "CCSD(T)": 3.76, "ZBL": 3.82, "Kr–C": 3.84, "Molière": 4.41}, "formulas'_errors_in_%_of_r²SCAN's_area": {"ZBL": 1.6, "Kr–C": 2.0, "Molière": 17.4}, "nuclear_stopping": {"Si on Mo": {"energy_in_the_laboratory_eV": 129, "eV_Å²": {"r²SCAN": 170.0, "ZBL": 173.0}}, "Mo on Si": {"energy_in_the_laboratory_eV": 442, "eV_Å²": {"r²SCAN": 582.0, "ZBL": 591.0}}}}, {"energy_eV": 300, "area_Å²": {"r²SCAN": 2.26, "LDA": 2.23, "PBE0": 2.25, "ωB97M-V": 2.25, "Hartree–Fock": 2.29, "MP2": 2.25, "CCSD(T)": 2.26, "ZBL": 2.19, "Kr–C": 2.21, "Molière": 2.62}, "formulas'_errors_in_%_of_r²SCAN's_area": {"ZBL": -3.0, "Kr–C": -2.0, "Molière": 15.9}, "nuclear_stopping": {"Si on Mo": {"energy_in_the_laboratory_eV": 388, "eV_Å²": {"r²SCAN": 307.0, "ZBL": 297.0}}, "Mo on Si": {"energy_in_the_laboratory_eV": 1325, "eV_Å²": {"r²SCAN": 1050.0, "ZBL": 1020.0}}}}, {"energy_eV": 1000, "area_Å²": {"r²SCAN": 1.1, "LDA": 1.09, "PBE0": 1.1, "ωB97M-V": 1.1, "Hartree–Fock": 1.1, "MP2": 1.1, "CCSD(T)": 1.1, "ZBL": 1.08, "Kr–C": 1.1, "Molière": 1.29}, "formulas'_errors_in_%_of_r²SCAN's_area": {"ZBL": -1.6, "Kr–C": -0.1, "Molière": 17.2}, "nuclear_stopping": {"Si on Mo": {"energy_in_the_laboratory_eV": 1293, "eV_Å²": {"r²SCAN": 497.0, "ZBL": 489.0}}, "Mo on Si": {"energy_in_the_laboratory_eV": 4416, "eV_Å²": {"r²SCAN": 1700.0, "ZBL": 1670.0}}}}, {"energy_eV": 3000, "area_Å²": {"r²SCAN": 0.525, "LDA": 0.523, "PBE0": 0.525, "ωB97M-V": 0.525, "Hartree–Fock": 0.527, "MP2": 0.525, "CCSD(T)": 0.525, "ZBL": 0.512, "Kr–C": 0.52, "Molière": 0.573}, "formulas'_errors_in_%_of_r²SCAN's_area": {"ZBL": -2.6, "Kr–C": -1.1, "Molière": 9.0}, "nuclear_stopping": {"Si on Mo": {"energy_in_the_laboratory_eV": 3878, "eV_Å²": {"r²SCAN": 714.0, "ZBL": 695.0}}, "Mo on Si": {"energy_in_the_laboratory_eV": 13249, "eV_Å²": {"r²SCAN": 2440.0, "ZBL": 2380.0}}}}]}, "electronic_states": {"about": "In r²SCAN. The screening is the energy as a share of the bare nuclei's repulsion. The spin is the excess of electrons with one spin over those with the other, or 2S. Where S² is well over S(S + 1), the determinant mixes several spin states, and its spin needn't be the true ground state's. Other methods' spins are given where their lowest configuration's differs. A dipole is positive if the second atom's end is. The next configuration's energy is over the lowest's, and is given only where one that was run lies within 1 eV. It has to differ in its numbers of σ, π, δ or φ electrons, or of doubly filled orbitals.", "values": [{"distance_Å": 0.2, "screening": 0.254, "electrons": "23 σ, 25 π, 8 δ", "spin": 2, "S²": 2.0, "highest_filled_level_eV": -3.38, "dipole_D": -0.05, "spin_in_other_methods": {"LDA": 0, "ωB97M-V": 0}, "next_configuration_eV": 0.16, "starts_tried": 11}, {"distance_Å": 0.25, "screening": 0.194, "electrons": "23 σ, 25 π, 8 δ", "spin": 2, "S²": 2.0, "highest_filled_level_eV": -3.34, "dipole_D": -0.91, "spin_in_other_methods": {"LDA": 0, "ωB97M-V": 0, "MP2": 0, "CCSD(T)": 0}, "next_configuration_eV": 0.19, "starts_tried": 12}, {"distance_Å": 0.3, "screening": 0.152, "electrons": "23 σ, 25 π, 8 δ", "spin": 2, "S²": 2.0, "highest_filled_level_eV": -3.28, "dipole_D": -1.58, "spin_in_other_methods": {"LDA": 0, "ωB97M-V": 0, "MP2": 0, "CCSD(T)": 0}, "next_configuration_eV": 0.16, "starts_tried": 12}, {"distance_Å": 0.35, "screening": 0.123, "electrons": "23 σ, 25 π, 8 δ", "spin": 2, "S²": 2.0, "highest_filled_level_eV": -3.21, "dipole_D": -2.0, "spin_in_other_methods": {"LDA": 0, "PBE0": 0, "ωB97M-V": 0, "MP2": 0, "CCSD(T)": 0}, "next_configuration_eV": 0.05, "starts_tried": 12}, {"distance_Å": 0.4, "screening": 0.101, "electrons": "24 σ, 24 π, 8 δ", "spin": 0, "S²": 0.0, "highest_filled_level_eV": -3.43, "dipole_D": -5.44, "spin_in_other_methods": {"Hartree–Fock": 2}, "next_configuration_eV": 0.08, "starts_tried": 11}, {"distance_Å": 0.45, "screening": 0.0825, "electrons": "24 σ, 24 π, 8 δ", "spin": 0, "S²": 0.0, "highest_filled_level_eV": -4.88, "dipole_D": 3.29, "starts_tried": 7}, {"distance_Å": 0.5, "screening": 0.0667, "electrons": "24 σ, 24 π, 8 δ", "spin": 0, "S²": 0.0, "highest_filled_level_eV": -5.03, "dipole_D": 4.83, "starts_tried": 8}, {"distance_Å": 0.6, "screening": 0.0452, "electrons": "24 σ, 24 π, 8 δ", "spin": 0, "S²": 0.0, "highest_filled_level_eV": -4.57, "dipole_D": 5.3, "starts_tried": 10}, {"distance_Å": 0.7, "screening": 0.0324, "electrons": "24 σ, 24 π, 8 δ", "spin": 0, "S²": 0.0, "highest_filled_level_eV": -4.48, "dipole_D": 4.08, "starts_tried": 10}, {"distance_Å": 0.8, "screening": 0.0238, "electrons": "24 σ, 24 π, 8 δ", "spin": 0, "S²": 0.0, "highest_filled_level_eV": -4.79, "dipole_D": 2.47, "starts_tried": 11}, {"distance_Å": 0.9, "screening": 0.0174, "electrons": "24 σ, 24 π, 8 δ", "spin": 0, "S²": 0.0, "highest_filled_level_eV": -4.54, "dipole_D": 1.66, "starts_tried": 15}, {"distance_Å": 1.0, "screening": 0.0124, "electrons": "24 σ, 24 π, 8 δ", "spin": 0, "S²": 0.0, "highest_filled_level_eV": -3.5, "dipole_D": 1.46, "next_configuration_eV": 0.62, "starts_tried": 17}, {"distance_Å": 1.1, "screening": 0.00869, "electrons": "25 σ, 24 π, 7 δ", "spin": 2, "S²": 2.01, "highest_filled_level_eV": -3.84, "dipole_D": 2.08, "spin_in_other_methods": {"LDA": 0, "ωB97M-V": 0, "MP2": 0}, "next_configuration_eV": 0.48, "starts_tried": 16}, {"distance_Å": 1.2, "screening": 0.00601, "electrons": "25 σ, 24 π, 7 δ", "spin": 2, "S²": 2.01, "highest_filled_level_eV": -3.09, "dipole_D": 2.18, "spin_in_other_methods": {"Hartree–Fock": 4}, "next_configuration_eV": 0.53, "starts_tried": 38}, {"distance_Å": 1.3, "screening": 0.0041, "electrons": "26 σ, 24 π, 6 δ", "spin": 4, "S²": 6.02, "highest_filled_level_eV": -3.51, "dipole_D": -1.45, "spin_in_other_methods": {"LDA": 2, "PBE0": 2, "ωB97M-V": 2, "MP2": 0, "CCSD(T)": 2}, "next_configuration_eV": 0.13, "starts_tried": 45}, {"distance_Å": 1.4, "screening": 0.00268, "electrons": "26 σ, 24 π, 6 δ", "spin": 4, "S²": 6.02, "highest_filled_level_eV": -3.83, "dipole_D": -0.65, "spin_in_other_methods": {"LDA": 2, "ωB97M-V": 2, "MP2": 2}, "next_configuration_eV": 0.31, "starts_tried": 36}, {"distance_Å": 1.5, "screening": 0.00168, "electrons": "26 σ, 24 π, 6 δ", "spin": 4, "S²": 6.03, "highest_filled_level_eV": -4.09, "dipole_D": -0.05, "spin_in_other_methods": {"LDA": 2, "ωB97M-V": 2, "MP2": 2}, "next_configuration_eV": 0.28, "starts_tried": 38}, {"distance_Å": 1.6, "screening": 0.00095, "electrons": "26 σ, 24 π, 6 δ", "spin": 4, "S²": 6.04, "highest_filled_level_eV": -4.3, "dipole_D": 0.43, "spin_in_other_methods": {"LDA": 2, "ωB97M-V": 2, "MP2": 2}, "next_configuration_eV": 0.2, "starts_tried": 40}, {"distance_Å": 1.8, "screening": 4.7e-05, "electrons": "26 σ, 24 π, 6 δ", "spin": 4, "S²": 6.09, "highest_filled_level_eV": -4.62, "dipole_D": 1.17, "spin_in_other_methods": {"LDA": 2, "ωB97M-V": 2, "MP2": 2, "CCSD(T)": 2}, "next_configuration_eV": 0.12, "starts_tried": 38}, {"distance_Å": 2.0, "screening": -0.000384, "electrons": "26 σ, 24 π, 6 δ", "spin": 4, "S²": 6.25, "highest_filled_level_eV": -4.85, "dipole_D": 1.73, "spin_in_other_methods": {"LDA": 2, "ωB97M-V": 2, "MP2": 0}, "next_configuration_eV": 0.18, "starts_tried": 39}, {"distance_Å": 2.2, "screening": -0.000541, "electrons": "26 σ, 24 π, 6 δ", "spin": 4, "S²": 6.65, "highest_filled_level_eV": -4.8, "dipole_D": 2.19, "spin_in_other_methods": {"ωB97M-V": 2}, "next_configuration_eV": 0.09, "starts_tried": 35}]}, "convergence_with_the_basis": [{"distance_Å": 0.35, "r²SCAN_eV": {"double_zeta": 2998.7, "triple_zeta": 2974.6, "quadruple_zeta": 2971.9}, "triple_over_quadruple_in_%": 0.1}, {"distance_Å": 0.8, "r²SCAN_eV": {"double_zeta": 253.9, "triple_zeta": 252.0, "quadruple_zeta": 251.5}, "triple_over_quadruple_in_%": 0.2}, {"distance_Å": 1.3, "r²SCAN_eV": {"double_zeta": 26.99, "triple_zeta": 26.67, "quadruple_zeta": 26.61}, "triple_over_quadruple_in_%": 0.3}, {"distance_Å": 1.6, "r²SCAN_eV": {"double_zeta": 5.22, "triple_zeta": 5.027, "quadruple_zeta": 4.996}, "triple_over_quadruple_in_%": 0.6}], "against_VASP": {"about": "How close VASP's PAW files can come. These are other runs than those above: r²SCAN without spin and with Fermi smearing of 0.3 eV, for the pair and its atoms, so that both codes treat spin and occupations alike. The values are free energies. VASP had its PBE-made files, a cubic box of 11 Å and the stated cutoff. Its error is against PySCF with all electrons, and includes those of its frozen cores, its overlapping spheres, its cutoff and its box, and that of PySCF's basis. The box's reached 3.5% in tests with Cs, at 3 eV. VASP's error is given as a percentage only where the all-electron repulsion is over 3 eV. A null is a run that didn't converge or finish, as VASP's may not where its spheres overlap far.", "values": [{"distance_Å": 0.8, "all_electrons_eV": 248.0, "VASP_eV": {"Si and Mo at 400 eV": 77.31, "Si and Mo_pv at 400 eV": 120.4, "Si_sv_GW and Mo_sv_GW at 900 eV": 260.8}, "error_in_%": {"Si and Mo at 400 eV": -68.8, "Si and Mo_pv at 400 eV": -51.4, "Si_sv_GW and Mo_sv_GW at 900 eV": 5.1}}, {"distance_Å": 0.9, "all_electrons_eV": 159.4, "VASP_eV": {"Si and Mo at 400 eV": 55.4, "Si and Mo_pv at 400 eV": 83.08, "Si_sv_GW and Mo_sv_GW at 900 eV": 163.5}, "error_in_%": {"Si and Mo at 400 eV": -65.2, "Si and Mo_pv at 400 eV": -47.9, "Si_sv_GW and Mo_sv_GW at 900 eV": 2.5}}, {"distance_Å": 1.0, "all_electrons_eV": 100.9, "VASP_eV": {"Si and Mo at 400 eV": 40.02, "Si and Mo_pv at 400 eV": 57.91, "Si_sv_GW and Mo_sv_GW at 900 eV": 103.6}, "error_in_%": {"Si and Mo at 400 eV": -60.3, "Si and Mo_pv at 400 eV": -42.6, "Si_sv_GW and Mo_sv_GW at 900 eV": 2.7}}, {"distance_Å": 1.1, "all_electrons_eV": 62.92, "VASP_eV": {"Si and Mo at 400 eV": 28.85, "Si and Mo_pv at 400 eV": 40.26, "Si_sv_GW and Mo_sv_GW at 900 eV": 64.71}, "error_in_%": {"Si and Mo at 400 eV": -54.2, "Si and Mo_pv at 400 eV": -36.0, "Si_sv_GW and Mo_sv_GW at 900 eV": 2.8}}, {"distance_Å": 1.2, "all_electrons_eV": 38.7, "VASP_eV": {"Si and Mo at 400 eV": 20.53, "Si and Mo_pv at 400 eV": 27.5, "Si_sv_GW and Mo_sv_GW at 900 eV": 39.6}, "error_in_%": {"Si and Mo at 400 eV": -46.9, "Si and Mo_pv at 400 eV": -28.9, "Si_sv_GW and Mo_sv_GW at 900 eV": 2.3}}, {"distance_Å": 1.3, "all_electrons_eV": 23.1, "VASP_eV": {"Si and Mo at 400 eV": 14.13, "Si and Mo_pv at 400 eV": 18.11, "Si_sv_GW and Mo_sv_GW at 900 eV": 23.49}, "error_in_%": {"Si and Mo at 400 eV": -38.8, "Si and Mo_pv at 400 eV": -21.6, "Si_sv_GW and Mo_sv_GW at 900 eV": 1.7}}, {"distance_Å": 1.4, "all_electrons_eV": 12.96, "VASP_eV": {"Si and Mo at 400 eV": 9.018, "Si and Mo_pv at 400 eV": 11.09, "Si_sv_GW and Mo_sv_GW at 900 eV": 13.13}, "error_in_%": {"Si and Mo at 400 eV": -30.4, "Si and Mo_pv at 400 eV": -14.4, "Si_sv_GW and Mo_sv_GW at 900 eV": 1.3}}, {"distance_Å": 1.5, "all_electrons_eV": 6.277, "VASP_eV": {"Si and Mo at 400 eV": 4.816, "Si and Mo_pv at 400 eV": 5.793, "Si_sv_GW and Mo_sv_GW at 900 eV": 6.365}, "error_in_%": {"Si and Mo at 400 eV": -23.3, "Si and Mo_pv at 400 eV": -7.7, "Si_sv_GW and Mo_sv_GW at 900 eV": 1.4}}, {"distance_Å": 1.6, "all_electrons_eV": 1.8, "VASP_eV": {"Si and Mo at 400 eV": 1.402, "Si and Mo_pv at 400 eV": 1.796, "Si_sv_GW and Mo_sv_GW at 900 eV": 1.847}}, {"distance_Å": 1.8, "all_electrons_eV": -3.066, "VASP_eV": {"Si and Mo at 400 eV": -2.983, "Si and Mo_pv at 400 eV": -2.982, "Si_sv_GW and Mo_sv_GW at 900 eV": -3.046}}, {"distance_Å": 2.0, "all_electrons_eV": -4.821, "VASP_eV": {"Si and Mo at 400 eV": -4.743, "Si and Mo_pv at 400 eV": -4.779, "Si_sv_GW and Mo_sv_GW at 900 eV": -4.81}}]}, "notes_on_the_results": {"doubts": ["At 1.3 Å a coupled-cluster amplitude is over 0.25, so one determinant describes the pair poorly, and MP2 and CCSD(T) are less sure there."]}, "run_times": ["a free atom's levels in PySCF, in r²SCAN and then Hartree–Fock, to choose its frozen core, 2 runs (1 atoms): 2 to 10 s each on 16 vCPUs (AMD EPYC).", "all-electron runs of a free atom in PySCF: a search of its configurations in r²SCAN, and then LDA, PBE0, ωB97M-V, Hartree–Fock, MP2 and CCSD(T), 2 runs (1 atoms): 12 to 226 s each on 16 vCPUs (AMD EPYC).", "all-electron runs of the pair at each distance in PySCF: a search of its configurations in r²SCAN, and then LDA, PBE0, ωB97M-V, Hartree–Fock, MP2 and CCSD(T) (2 atoms): 8,082 s on 32 vCPUs (AMD EPYC).", "a search of the pair's configurations, in all-electron Hartree–Fock in PySCF (2 atoms): 1,113 s on 16 vCPUs (AMD EPYC).", "all-electron runs of a free atom in PySCF, from each high-spin filling of its s and d orbitals: r²SCAN, LDA, PBE0, ωB97M-V, Hartree–Fock, MP2 and CCSD(T) (1 atoms): 265 s on 16 vCPUs (Intel Xeon).", "all-electron r²SCAN single points without spin in PySCF, of the pair and its atoms (2 atoms): 91 s on 16 vCPUs (Intel Xeon)."]}